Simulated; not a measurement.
{"formula": "Sr4Nb2O9", "space_group": "P1", "property": "effective masses", "method": {"name": "r²SCAN without spin–orbit coupling or phonons, as the bare bands' conductivity masses, averaged over each edge's carriers at 300 K", "program": "The DFT code and BoltzTraP2 26.3.1", "known_error": "We have no test on bands as narrow as its holes', whose masses depend strongly on the functional, and whose real carriers often hop as small polarons, while in our tests the electrons' masses of 12 semiconductors were 8% off HSE06's."}, "notes": ["A carrier's mass is the harmonic mean over directions.", "The distance to the next band is the least at one k-point, among the states within 0.1 eV of the edge.", "A density-of-states mass gives the effective density of states at 300 K, and can lie under the conductivity mass where a band isn't parabolic.", "Values are capped at 50 mₑ. A heavier mass is only rough, and the interpolation's noise can make it far too light.", "Coordinates of k are in the reciprocal axes of the conventional cell.", "The remaining notes are on the crystal's structure and ground state.", "In a wide-gap oxide of Ti, V, Nb, Ta, Mo or W, the gap in r²SCAN is typically 0 to 15% below the measured edge of absorption, by our tests."], "caution": "The crystal's structure or ground state is in some doubt; see the notes after the results.", "structure": {"cell": {"a": 5.977, "b": 6.058, "c": 15.196, "alpha": 94.51, "beta": 93.47, "gamma": 117.42}, "sites": [["Sr", "1a", 0, 0, 0], ["Sr", "1a", -0.0051, 0.0394, 0.5217], ["Sr", "1a", 0.2112, 0.5609, 0.7383], ["Sr", "1a", 0.3313, 0.6121, 0.1759], ["Sr", "1a", 0.6115, 0.3361, 0.8935], ["Sr", "1a", 0.6446, 0.2631, 0.1214], ["Sr", "1a", 0.7285, 0.3522, 0.371], ["Sr", "1a", 0.8878, 0.9057, 0.7697], ["Nb", "1a", 0.0441, -0.0316, 0.2615], ["Nb", "1a", 0.2585, 0.5906, 0.9561], ["Nb", "1a", 0.3401, 0.711, 0.4508], ["Nb", "1a", 0.5269, 0.1444, 0.6616], ["O", "1a", -0.0167, 0.1461, 0.1767], ["O", "1a", -0.0676, 0.3776, 0.011], ["O", "1a", -0.0006, 0.1155, 0.3638], ["O", "1a", 0.0607, 0.6934, 0.8742], ["O", "1a", 0.0921, 0.4877, 0.5076], ["O", "1a", 0.1665, 0.6853, 0.3416], ["O", "1a", 0.1566, 0.2788, 0.8658], ["O", "1a", 0.176, 0.9099, 0.6453], ["O", "1a", 0.3897, 0.0661, 0.2485], ["O", "1a", 0.3318, 0.858, 0.0517], ["O", "1a", 0.47, 0.0434, 0.5088], ["O", "1a", 0.4084, 0.4232, 0.0374], ["O", "1a", 0.5412, 0.0208, 0.7686], ["O", "1a", 0.5601, 0.4585, 0.6984], ["O", "1a", 0.5762, 0.7403, 0.9034], ["O", "1a", 0.6138, 0.6477, 0.447], ["O", "1a", 0.7682, 0.6444, 0.2291], ["O", "1a", 0.8542, 0.1709, 0.6493]], "relaxed_in": "r²SCAN", "starting_structure": "a calculated one from the Materials Project"}, "values": {"electron_mass_mₑ": 2.5, "electron_masses_by_direction_mₑ": {"at 7° from the normal to the ac plane": 1.4, "at 4° from a": 2.9, "at 4° from the normal to the ab plane": 7.1}, "electron_density_of_states_mass_mₑ": 1.7, "effective_density_of_conduction_states_at_300_K_per_cm3": 5.5e+19, "conduction_bottom_at": "Γ", "distance_to_the_next_conduction_band_eV": 0.09, "hole_mass_mₑ": 4.7, "hole_masses_by_direction_mₑ": {"along a": 1.7, "at 7° from the normal to the ac plane": 19, "normal to the ab plane": "over 50"}, "hole_density_of_states_mass_mₑ": 5.3, "effective_density_of_valence_states_at_300_K_per_cm3": 3e+20, "valence_top_at": "zone-boundary point k = (0, 0, 0.5)", "distance_to_the_next_valence_band_eV": 0.14}, "ground_state": {"method": "r²SCAN", "program": "dft", "energy_above_hull_meV_per_atom": 87, "magnetic_order": "none"}, "notes_on_the_results": {"notes": ["The valence band comes within 0.02 eV of its top at Γ too.", "Holes, whose edge lies at the zone-boundary point k = (0, 0, 0.5): 1.71 mₑ along a, 19.2 at 7° from the normal to the ac plane and over 20000 normal to the ab plane, with a harmonic mean of 4.72. Their band comes within 0.02 eV of that edge at Γ, where the gap counts as direct. Their density-of-states mass, with all bands and valleys, is 5.25 mₑ. At the edge's own wavevector, the next band lies 0.27 eV lower. Among the states within 0.1 eV of the edge, that vertical distance falls to about 0.14 eV.", "The remaining notes are on the crystal's structure and ground state.", "The crystal's relaxation moved far from the starting structure.", "The crystal lies 87 meV per atom above another structure of this formula, one from the Materials Project in space group P6_3/m."]}, "run_times": {"this_property": ["r²SCAN single point with band energies, 5 runs (30 atoms, 24 k-points): from 36 s (bands at 71 k-points) to 2.1 min (bands at 320 k-points) on 16 vCPUs, summing to 6.5 min.", "BoltzTraP2, band interpolation and Boltzmann transport (30 atoms, 10 bands, 404 irreducible k-points): 9 s on 4 vCPUs (AMD EPYC).", "Together these used 1.7 vCPU-hours."]}}